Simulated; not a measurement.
{"formula": "SiO2", "space_group": "C222_1", "property": "Seebeck coefficient against doping and temperature", "of": {"carriers": "holes"}, "method": {"name": "Boltzmann equation at a constant relaxation time, on HSE06's bands with spin–orbit coupling, as our own script fitted them to its levels and r²SCAN's", "program": "The DFT code and BoltzTraP2 26.3.1", "known_error": "In our only tests with gaps over 1 eV in r²SCAN, on three oxides and TiCoSb, whose gaps reach 2.2 eV, it fell short of all 14 measured coefficients, typically by a third. Our checks add no k-points between the lines that a note describes, so a value can occasionally be off by several times what they show, above all where many bands cross near an edge, as in a supercell."}, "notes": ["Each mass is that of one parabolic band with as many holes and the same conductivity or Seebeck coefficient.", "While one sign of carrier conducts, the coefficient depends on how the relaxation time changes with energy, and not on its length. The second set of values has scattering in proportion to the density of states, which in doped crystals missed measurements by more, nearly always falling short, and sometimes had the wrong sign.", "Doping only moves the Fermi level in the static crystal's bands, which is crude at 10²¹ per cm³. Phonon drag and polarons are left out, and whether the crystal can be so doped or so heated isn't calculated.", "The remaining notes are on the crystal's structure and ground state.", "The gap in r²SCAN is typically 20 to 30% too narrow, by our tests."], "caution": "Some of these results are doubtful; see the notes after them.", "values": {"net_doping_per_cm3": [1e+18, 1e+19, 1e+20, 1e+21], "seebeck_coefficient_microvolt_per_K": {"300 K": [696, 498, 300, 111], "600 K": [771, 573, 375, 184], "900 K": [816, 618, 420, 225]}, "seebeck_coefficient_with_scattering_by_density_of_states_microvolt_per_K": {"300 K": [682, 484, 285, 84], "600 K": [735, 536, 338, 141], "900 K": [776, 577, 379, 184]}, "seebeck_coefficient_by_axis_microvolt_per_K": {"a": {"300 K": [686, 488, 289, 89], "600 K": [740, 541, 343, 146], "900 K": [789, 590, 393, 200]}, "b": {"300 K": [null, null, null, null], "600 K": [null, null, null, 385], "900 K": [988, 790, 590, 381]}, "c": {"300 K": [700, 502, 304, 118], "600 K": [778, 580, 382, 191], "900 K": [817, 618, 420, 224]}}, "conductivity_over_relaxation_time_1e18_per_ohm_m_s": {"300 K": [0.01, 0.1, 1.0, 9.6], "600 K": [0.0088, 0.088, 0.87, 8.1], "900 K": [0.0073, 0.073, 0.73, 6.8]}, "conductivity_over_relaxation_time_by_axis_1e18_per_ohm_m_s": {"a": {"300 K": [0.0099, 0.098, 0.98, 8.5], "600 K": [0.007, 0.07, 0.68, 5.8], "900 K": [0.005, 0.05, 0.49, 4.4]}, "b": {"300 K": [null, null, null, null], "600 K": [null, null, null, 0.47], "900 K": [0.00074, 0.0074, 0.075, 0.85]}, "c": {"300 K": [0.021, 0.21, 2.1, 20], "600 K": [0.019, 0.19, 1.9, 18], "900 K": [0.016, 0.16, 1.6, 15]}}, "fermi_level_below_the_valence_band_top_eV": {"300 K": [-0.16, -0.1, -0.04, 0.05], "600 K": [-0.36, -0.24, -0.12, 0.02], "900 K": [-0.58, -0.4, -0.22, -0.03]}, "conductivity_mass_in_electron_masses": {"300 K": [2.7, 2.7, 2.7, 2.9], "600 K": [3.2, 3.2, 3.2, 3.5], "900 K": [3.9, 3.9, 3.9, 4.1]}, "seebeck_mass_in_electron_masses": {"300 K": [4.8, 4.8, 4.7, 4.1], "600 K": [4.3, 4.3, 4.3, 4.2], "900 K": [4.1, 4.1, 4.0, 4.0]}, "highest_power_factor_over_relaxation_time_1e10_W_per_m_K2_s": {"300 K": 14, "600 K": 27, "900 K": 35}, "doping_at_that_power_factor_per_cm3": {"300 K": 5e+20, "600 K": 1e+21, "900 K": 1e+21}, "seebeck_coefficient_at_that_power_factor_microvolt_per_K": {"300 K": 170, "600 K": 184, "900 K": 225}, "gap_of_these_bands_eV": 7.49}, "structure": {"cell": {"a": 4.932, "b": 8.827, "c": 8.202}, "sites": [["Si", "8c", 0.0914, 0.1639, 0.0628], ["O", "4a", 0.1912, 0, 0], ["O", "4b", 0, 0.1544, 0.25], ["O", "8c", 0.1593, 0.2187, 0.549]], "relaxed_in": "r²SCAN", "starting_structure": "a calculated one from the Materials Project"}, "ground_state": {"method": "r²SCAN", "program": "dft", "energy_above_hull_meV_per_atom": 9, "magnetic_order": "none"}, "notes_on_the_results": {"notes": ["The bands are r²SCAN's, corrected by a fit to HSE06's own levels at 59 k-points. Near the edges the fit misses a point that is left out of it by about 1 meV, on average.", "The bands have a gap of 7.49 eV, against a gap of 6.33 eV in r²SCAN with spin–orbit coupling.", "Within 0.3 eV of their top, the valence bands have maxima at Γ (one valley) and at Γ (one valley, 0.15 eV lower).", "The sums count the calculated bands' states within 1.2 eV of the band edges, with BoltzTraP2's limit on the Fermi function's argument (fd._FD_XMAX) set to 60. For the second set, our script finds the mean squared velocity at each energy in bins of 0.005 meV, on up to eight randomly shifted k-meshes.", "BoltzTraP2 interpolated the bands from 626 k-points that symmetry leaves distinct, and misses further points near the edges by about 1 meV. The crystal's lattice planes lie up to 8.2 Å apart, so each k-point near a band edge was put on a line of 16 across the zone, at right angles to those planes. As a check, the sums were repeated with lines of half as many, and with a Fourier series that is smoother from one line to the next, each time with other random shifts. That changes the given tables of Seebeck coefficients and conductivities by 4% or less, with a coefficient's size taken as at least 86 μV/K and at most 500. The values along an axis are null wherever it conducts under 2% as well as the best, since the fit's errors of a few meV can exceed the bands' own dispersion along it.", "The values without an axis are for grains of all orientations side by side. It can conduct under 5% as well along b as it does at best, so the coefficient there is of little use.", "The highest power factor is sought among the dopings of 10¹⁷ to 10²¹ per cm³ that give the coefficient the carriers' own sign, and leave the Fermi level within 0.5 eV of the gap. At 600 and 900 K it is still rising at one of those limits.", "The remaining notes are on the crystal's structure and ground state.", "The crystal's relaxation moved far from the starting structure.", "The crystal lies 9 meV per atom above another structure of this formula, a measured one (COD 9005017) in space group P3_221."]}, "run_times": {"this_property": ["r²SCAN+SOC single point with band energies, 4 runs (12 atoms, 48 k-points): from 8 s (bands at 12 k-points) to 26 s (bands at 149 k-points) on 16 vCPUs (AMD EPYC), summing to 63 s.", "Gaussian-process model of a hybrid's correction to the bands, 3 runs: 2 to 3 s each on 4 vCPUs (AMD EPYC), summing to 8 s.", "HSE06+SOC single point with band energies, 2 runs (12 atoms, 32 k-points, light settings): 78 s (bands at 27 k-points) and 78 s (bands at 20 k-points) on 16 vCPUs (AMD EPYC).", "r²SCAN+SOC single point with band energies, 3 runs (12 atoms, 48 k-points, bands at 146 k-points): 35 to 81 s each on 16 vCPUs (Intel Xeon), summing to 2.6 min.", "BoltzTraP2, band interpolation and Boltzmann transport, 3 runs (12 atoms, 16 bands): from 39 s (353 irreducible k-points) to 41 s (626 irreducible k-points) on 4 vCPUs (AMD EPYC), summing to 2.0 min.", "BoltzTraP2, band interpolation and search for valleys (12 atoms, 16 bands, 194 irreducible k-points): 3 s on 4 vCPUs (AMD EPYC).", "Together these used 1.8 vCPU-hours."]}}